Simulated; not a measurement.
{"formula": "WFe2", "space_group": "P6_3/mmc", "property": "magnetic moments under pressure", "method": {"name": "r²SCAN, from cells of slightly less and more volume with the shape and atoms relaxed, at 0 K", "program": "dft", "known_error": "In our tests of r²SCAN on three strongly magnetic metals, the net moment's fall with pressure was within 12% of the measured one in two of them, but three times too small in YFe₂, and in 29 crystals whose d ln m/d ln V was 1 or more, another meta-GGA found no magnetic order in half, and typically differed by a factor of two in the rest."}, "notes": ["The values leave out spin–orbit coupling.", "The remaining notes are on the crystal's structure and ground state.", "r²SCAN puts the magnetic metals Cr, Fe and Co too low in energy beside many of their compounds, so one that has been made can seem unstable, most of all where that element is among its competing phases.", "r²SCAN can give a metal moments that are too large, or that the real one lacks, and can choose the wrong order."], "structure": {"cell": {"a": 4.785, "c": 7.806}, "sites": [["W", "4f", "1/3", "2/3", 0.06], ["Fe", "2a", 0, 0, 0], ["Fe", "6h", 0.8301, 0.6602, 0.25]], "relaxed_in": "r²SCAN", "starting_structure": "a calculated one from the Materials Project"}, "values": {"log_moment_slope_with_log_volume": 1.0, "hydrostatic_bulk_modulus_GPa": 226}, "ground_state": {"method": "r²SCAN", "program": "dft", "energy_above_hull_meV_per_atom": 133, "magnetic_order": "ferromagnetic"}, "notes_on_the_results": {"notes": ["With 2% less and more volume (steps of 0.02 in ln V), and the shape and atoms relaxed, in the same magnetic order, the pressure changes by +4.70 and −4.33 GPa, which is a bulk modulus of 226 GPa. Each 1% of volume changes a by 0.33% and c by 0.33%.", "The integral of the spin density's size, which is 1.95 μB per atom, changes by −2.07% when squeezed and by +1.95% when stretched, so d ln m/d ln V is 1.00. The net moment changes by −0.095 and +0.087 μB per formula unit."]}, "run_times": {"this_property": ["r²SCAN relaxation in a fixed cell, 5 runs (12 atoms, 847 k-points, spin-polarised): from 17 s (3 steps) to 29 s (2 steps) on 16 vCPUs, summing to 1.9 min."]}}